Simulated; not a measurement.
{"formula": "NiTi2S4", "space_group": "C2/m", "property": "phonon-limited electrical resistivity", "method": {"name": "An attempt at harmonic phonons and their coupling to each spin's electrons by linear response in PBEsol, without spin–orbit coupling", "program": "dft", "known_error": "It leaves out magnons and disorder of the spins, and in our tests it gave 0.24 to 0.79 times the measured resistivities of seven magnets that are ordered at 300 K, and Fe's current a polarisation of 21%, against 77% measured in a film (arXiv:2412.20531)."}, "notes": ["It's in PBEsol since we don't run r²SCAN's linear response on magnets.", "The remaining notes are on the crystal's structure and ground state.", "The crystal lies 8 meV per atom above another structure of this formula, one built by analogy with a form of NiZr₂S₄, in space group Cm.", "A real form can lie above another if it is made at high pressure or temperature. DFT can also misrank two forms, as r²SCAN puts rutile above anatase, and hcp Co above bcc.", "Without a U, r²SCAN can turn an insulating sulfide or selenide with moments into a metal, as r²SCAN did GaV₄S₈ in our tests, though most such metals had no gap in HSE06 either.", "r²SCAN can give a metal moments that are too large, or that the real one lacks, and can choose the wrong order."], "structure": {"cell": {"a": 12.758, "b": 3.412, "c": 5.901, "beta": 117.48}, "sites": [["Ni", "2a", 0, 0, 0], ["Ti", "4i", 0.2575, 0, 0.2642], ["S", "4i", 0.1201, 0, 0.447], ["S", "4i", 0.3757, 0, 0.0382]], "relaxed_in": "r²SCAN", "starting_structure": "a calculated one from the Materials Project"}, "values": {"resistivity_300K_microohm_cm": null}, "ground_state": {"method": "r²SCAN", "program": "dft", "energy_above_hull_meV_per_atom": 8, "magnetic_order": "ferrimagnetic"}, "notes_on_the_results": {"notes": ["No value is given. PBEsol loses its moments, so the response would be of another state than the ground state's. Either state may be the real one."]}, "run_times": {"this_property": ["PBEsol single point, 2 runs (7 atoms): 16 s (80 k-points, spin-polarised) and 19 s (972 k-points) on 4 vCPUs (Intel Xeon).", "PBEsol single point (7 atoms, 972 k-points, spin-polarised): 12 s on 16 vCPUs (AMD EPYC).", "PBEsol relaxation (7 atoms, 384 k-points, 7 steps): 13 s on 16 vCPUs (AMD EPYC).", "Together these used 9.0 vCPU-minutes."]}}